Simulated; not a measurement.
{"formula": "Ba5Y2Al2ZrO13", "space_group": "P6_3/mmc", "property": "band gap", "method": {"name": "HSE06, without phonons or spin–orbit coupling, but for the values that name the coupling", "program": "dft", "known_error": "In our tests on 150 semiconductors to which it gave 1 to 4 eV, HSE06 missed the measured gap by 0.3 eV on average, and was up to about 1 eV too narrow in ionic ones."}, "values": {"band_gap_eV": 3.94, "gap_type": "direct", "valence_top_at": "Γ", "conduction_bottom_at": "Γ", "least_direct_gap_eV": 3.94, "band_gap_with_spin_orbit_eV": 3.94}, "structure": {"cell": {"a": 5.976, "c": 25.048}, "sites": [["Ba", "2c", "1/3", "2/3", 0.25], ["Ba", "4e", 0, 0, 0.137], ["Ba", "4f", "1/3", "2/3", 0.5412], ["Y", "4f", "1/3", "2/3", 0.104], ["Al", "4f", "1/3", "2/3", 0.6812], ["Zr", "2a", 0, 0, 0], ["O", "2d", "1/3", "2/3", 0.75], ["O", "12k", 0.1621, 0.3242, 0.05], ["O", "12k", 0.4943, 0.9886, 0.6585]], "relaxed_in": "r²SCAN", "starting_structure": "a calculated one from the Materials Project"}, "ground_state": {"method": "r²SCAN", "program": "dft", "energy_above_hull_meV_per_atom": 15, "band_gap_eV": 2.98, "magnetic_order": "none"}, "notes_on_the_results": {"notes": ["Spin–orbit coupling doesn't change the gap in r²SCAN on this structure, and so is taken not to change HSE06's."]}, "run_times": {"this_property": ["HSE06 single point with band energies (46 atoms, 16 k-points, bands at 5 k-points): 44 s on 32 vCPUs (AMD EPYC).", "r²SCAN+SOC single point with band energies (46 atoms, 16 k-points, with a search for the band edges over many further k-points): 35 s on 16 vCPUs (AMD EPYC).", "Together these used 33 vCPU-minutes.", "Of these, the runs added for a study of the band edges with spin–orbit coupling (methods run: r²SCAN+SOC) used 9.3 vCPU-minutes.", "A calculation may also rest on runs that weren't added for it."]}}